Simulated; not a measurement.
{"formula": "BaDyFe2O5", "space_group": "Pmma", "property": "magnetic ground state among collinear orders", "method": {"name": "r²SCAN+U (U = 2.5 eV on Fe)", "program": "our DFT code", "known_error": "On oxides and halides with a U in our tests, it told rightly whether a magnet has a net moment or is an antiferromagnet in 158 of 184, missed measured ordered moments by 0.3 μB on average, and gave an order to 10 of 11 that really have none. Its competing phases and elements may have used one too. Put on one zero, their energies agreed within 0.13 meV per atom in nine of ten, but about one magnetic run in fifty ended in another state."}, "notes": ["The moments are spins alone, and a site's is that within a sphere whose radius is about 0.4 of its atom's shortest bond.", "A label such as Fe1 counts that element's sites, in the structure's order.", "Dy is calculated as trivalent, with its 4f electrons held in the core, so their moment and levels are left out. Its PAW file is pslibrary's, regenerated with an added f projector that was set by agreement with VASP.", "In our tests on oxides, the gap in r²SCAN with a U missed measured ones by 0.5 eV on average, and was about as often too wide as too narrow."], "caution": "Some of these results are doubtful; see the notes after them.", "values": {"magnetic_order_without_4f_moments": "antiferromagnetic", "kind_of_order_is_decided_in_this_method": true, "net_moment_without_4f_moments_μB_per_formula_unit": 0.0, "site_moments_without_4f_moments_μB": {"Fe1": [3.73, -3.73], "Fe2": [3.22, -3.22], "O3": [0.14, -0.14], "O4": [0.08, -0.08]}, "list_of_orders": [{"order": "the ground state's order (spins opposed in all of the Fe1–Fe2 pairs at 3.62 Å, all of the Fe1–Fe1 pairs at 3.88 Å, all of the Fe2–Fe2 pairs at 3.88 Å, all of the Fe1–Fe2 pairs at 3.97 Å and all at 4.02 Å)", "energy_meV_per_magnetic_atom": -166}, {"order": "spins opposed in none of the Fe1–Fe2 pairs at 3.62 Å, all of the Fe1–Fe1 pairs at 3.88 Å, all of the Fe2–Fe2 pairs at 3.88 Å, all of the Fe1–Fe2 pairs at 3.97 Å and all at 4.02 Å", "energy_meV_per_magnetic_atom": -157}, {"order": "spins opposed in all of the Fe1–Fe2 pairs at 3.62 Å, all of the Fe1–Fe1 pairs at 3.88 Å, all of the Fe2–Fe2 pairs at 3.88 Å, all of the Fe1–Fe2 pairs at 3.97 Å and half at 4.02 Å", "energy_meV_per_magnetic_atom": -149}, {"order": "parallel spins", "energy_meV_per_magnetic_atom": 0}]}, "structure": {"cell": {"a": 8.059, "b": 3.843, "c": 7.56}, "sites": [["Ba", "2a", 0, 0, 0], ["Dy", "2c", 0, 0, 0.5], ["Fe", "2f", 0.25, 0.5, 0.2554], ["Fe", "2f", 0.25, 0.5, 0.7306], ["O", "2e", 0.25, 0, 0.315], ["O", "2e", 0.25, 0, 0.6771], ["O", "2f", 0.25, 0.5, 0.0051], ["O", "4j", 0.0126, 0.5, 0.313]], "relaxed_in": "r²SCAN+U (U = 2.5 eV on Fe)", "starting_structure": "a measured one from the Crystallography Open Database"}, "ground_state": {"method": "r²SCAN+U", "program": "our DFT code", "energy_above_hull_meV_per_atom": 16}, "notes_on_the_results": {"notes": ["By their coarse meshes of k-points, the list's energies can be several meV off.", "The lowest calculated mixture of competing phases rests on the fitted energy of Fe, with which that metal's compounds are usually off by 0.1 eV for each of its atoms, and seldom by over 0.3. Alloys and other metal-rich compounds of Fe are left out in r²SCAN+U, and one of them might lower the mixture.", "Spins are opposed in all of the Fe1–Fe2 pairs at 3.59 Å and in all of the Fe1–Fe1 pairs at 3.84 Å. The pairs that O bridges at over 140° are Fe–O–Fe at 3.84 to 4.03 Å (154 to 180°), all opposed.", "This is the lowest state found from 27 collinear starts. The list's distances and energies, per Fe, are from rougher runs with fewer k-points, on the structure relaxed from parallel spins. With the two compared states relaxed and with the full k-points, this state lies 170 meV per Fe below parallel spins. The list leaves out further states, from −140 up.", "The electrons with a U may settle in several states, and this is the lowest that a search found in this cell."]}}